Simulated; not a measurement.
{"formula": "BaPd5P2", "space_group": "Immm", "property": "electric field gradients and quadrupole couplings", "method": {"name": "r²SCAN", "program": "dft", "known_error": "In our tests on 74 crystals, 83 quadrupole couplings of various elements lay typically 10% from the measured ones, and within 25% four times in five, though small ones can be far off."}, "notes": ["The gradients are for atoms at rest. Vzz is the tensor's principal value of largest size. A coupling is the size of eQVzz/h, for the isotope's tabulated quadrupole moment Q (Stone, IAEA, INDC(NDS)-0833, 2021). A site's number counts its element's sites in the structure's order."], "caution": "Some of these results are doubtful; see the notes after them.", "values": {"sites": {"Ba": {"Vzz_1e21_V_per_m2": -3.9, "asymmetry": 0.5, "Vzz_axis": "along c", "isotope": "137Ba", "quadrupole_coupling_size_MHz": 22.3, "highest_NQR_line_MHz": 11.6}, "Pd1": {"Vzz_1e21_V_per_m2": null}, "Pd2": {"Vzz_1e21_V_per_m2": null}, "P": {"Vzz_1e21_V_per_m2": -5.27, "asymmetry": 0.73}}}, "structure": {"cell": {"a": 4.166, "b": 6.948, "c": 9.901}, "sites": [["Ba", "2a", 0, 0, 0], ["Pd", "2d", 0.5, 0, 0.5], ["Pd", "8l", 0, 0.1937, 0.3344], ["P", "4j", 0.5, 0, 0.2669]], "relaxed_in": "r²SCAN", "starting_structure": "a calculated one from the Open Quantum Materials Database"}, "ground_state": {"method": "r²SCAN", "program": "dft", "energy_above_hull_meV_per_atom": 21, "magnetic_order": "none"}, "notes_on_the_results": {"notes": ["In 10²¹ V/m², Vzz comes out as −8.05 (asymmetry 0.98) at Pd1 and +4.49 (asymmetry 0.41) at Pd2. That isn't given as a value, since it's what is left of large parts that cancel, on which our codes have disagreed.", "At P, a coarser mesh of k-points may change the gradient by up to a quarter, or by 0.04 × 10²¹ V/m² where it is small.", "Where the asymmetry is near 1, Vzz's sign and axis say little."]}, "run_times": {"this_property": ["r²SCAN single point with electric field gradients, 2 runs (8 atoms): 12 s (1,215 k-points) and 21 s (2,880 k-points) on 16 vCPUs (AMD EPYC)."]}}